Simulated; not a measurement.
{"formula": "Cs2MgCd2Se4", "space_group": "C2/m", "property": "electric field gradients and quadrupole couplings", "method": {"name": "r²SCAN+rVV10", "program": "dft", "known_error": "In our tests on 74 crystals, 83 quadrupole couplings of various elements lay typically 10% from the measured ones, and within 25% four times in five, though small ones can be far off."}, "notes": ["The gradients are for atoms at rest. Vzz is the tensor's principal value of largest size. A coupling is the size of eQVzz/h, for the isotope's tabulated quadrupole moment Q (Stone, IAEA, INDC(NDS)-0833, 2021). A site's number counts its element's sites in the structure's order.", "The remaining notes are on the crystal's structure and ground state.", "The gap in r²SCAN+rVV10 is typically 20 to 30% too narrow, by our tests."], "structure": {"cell": {"a": 16.557, "b": 4.16, "c": 8.224, "beta": 106.61}, "sites": [["Cs", "4i", 0.1235, 0, 0.5436], ["Mg", "2a", 0, 0, 0], ["Cd", "4i", 0.3318, 0, 0.0206], ["Se", "4i", 0.2082, 0, 0.1874], ["Se", "4i", 0.4863, 0, 0.2114]], "relaxed_in": "r²SCAN+rVV10", "starting_structure": "a calculated one from the Alexandria database"}, "values": {"sites": {"Cs": {"Vzz_1e21_V_per_m2": -5.34, "asymmetry": 0.74, "isotope": "133Cs", "quadrupole_coupling_size_MHz": 0.442, "highest_NQR_line_MHz": 0.089}, "Mg": {"Vzz_1e21_V_per_m2": 2.68, "asymmetry": 0.18, "Vzz_axis": "at 89° to its shortest bond (to Se)", "isotope": "25Mg", "quadrupole_coupling_size_MHz": 12.9, "highest_NQR_line_MHz": 3.85}, "Cd": {"Vzz_1e21_V_per_m2": -6.08, "asymmetry": 0.65}, "Se1": {"Vzz_1e21_V_per_m2": -3.43, "asymmetry": 0.46}, "Se2": {"Vzz_1e21_V_per_m2": 13.7, "asymmetry": 0.75}}}, "ground_state": {"method": "r²SCAN+rVV10", "program": "dft", "energy_above_hull_meV_per_atom": 47, "magnetic_order": "none"}, "run_times": {"this_property": ["r²SCAN+rVV10 single point with electric field gradients (9 atoms, 160 k-points): 14 s on 16 vCPUs (Intel Xeon)."]}}